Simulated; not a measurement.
{"material": "amorphous Hf₄₉Zr₂₉Al₂₂ oxide", "nominal_atomic_percent": {"Al": 7.61, "Hf": 16.96, "O": 65.4, "Zr": 10.03}, "how_its_cells_were_made": "The learned potential PET-MAD-S 1.6 cooled 6 melts of about 100 atoms (starting temperature 4100 to 4500 K) at 91 to 99 K/ps, with its pressure corrected to DFT's, to 45% of their starting temperature, and then to 300 K in a few ps. VASP, in r²SCAN+rVV10 without spin, then relaxed each glass's atoms and volume at 0 K. Springs kept the hot anions from pairing. So fast a quench leaves more disorder than a real glass has, and the composition may really crystallise or unmix.", "cell": "Number 4 of 6. One cell's values scatter about the glass's.", "atoms_in_the_cell": {"Al": 6, "Hf": 17, "O": 63, "Zr": 10}, "structure": {"method": "A learned potential's quench, last relaxed in r²SCAN+rVV10 by our DFT code.", "cubic_cell_side_angstrom": 10.356, "positions_angstrom": {"Al": [[1.12, 4.76, 6.33], [9.08, 3.85, 7.3], [5.85, 6.68, 3.54], [2.24, 2.1, 3.2], [6.79, 6.27, 7.64], [3.96, 9.35, 7.17]], "Hf": [[7.0, 3.34, 10.24], [9.8, 1.84, 1.2], [0.74, 7.6, 8.2], [6.57, 6.52, 0.25], [6.82, 1.65, 7.63], [8.15, 9.06, 8.03], [6.39, 4.3, 5.3], [3.39, 7.58, 10.22], [9.1, 7.13, 5.38], [1.12, 10.08, 6.19], [6.54, 9.62, 5.26], [8.71, 4.98, 2.72], [1.35, 6.59, 3.24], [1.1, 5.12, 10.31], [10.26, 9.62, 3.45], [9.9, 7.89, 0.68], [3.93, 1.97, 6.02]], "O": [[2.33, 8.27, 6.95], [10.09, 0.63, 4.93], [4.97, 5.67, 4.66], [9.61, 8.86, 9.33], [7.76, 4.95, 0.93], [10.1, 6.42, 9.58], [7.93, 5.25, 6.72], [0.27, 3.31, 0.17], [5.07, 2.98, 4.47], [5.42, 6.06, 1.99], [10.1, 3.65, 5.77], [7.77, 2.77, 6.12], [5.68, 2.08, 9.34], [1.93, 5.53, 4.83], [3.34, 0.93, 2.42], [0.93, 8.46, 2.08], [0.57, 1.13, 7.5], [8.25, 2.89, 8.63], [2.47, 6.2, 1.32], [6.07, 8.52, 0.54], [7.35, 7.37, 8.89], [8.12, 7.43, 1.52], [3.61, 8.97, 1.38], [9.91, 8.74, 6.84], [7.84, 0.16, 6.57], [4.68, 8.55, 5.74], [9.88, 5.83, 4.05], [2.84, 5.05, 6.91], [0.85, 1.06, 2.47], [5.33, 0.43, 6.9], [8.4, 8.77, 4.09], [2.92, 3.97, 10.01], [0.45, 8.02, 4.56], [3.14, 2.71, 7.75], [2.34, 2.29, 4.92], [0.58, 0.85, 10.2], [0.03, 5.87, 1.64], [9.17, 9.91, 1.64], [5.89, 8.45, 3.49], [6.47, 4.96, 9.03], [0.5, 4.01, 8.07], [7.41, 6.03, 4.1], [2.0, 9.92, 4.3], [7.05, 0.04, 9.04], [0.14, 6.26, 6.75], [4.35, 8.88, 8.85], [5.45, 3.32, 6.95], [9.75, 3.17, 2.88], [3.24, 0.85, 9.92], [5.09, 6.11, 7.18], [7.85, 2.09, 1.18], [5.87, 0.39, 1.6], [5.46, 3.29, 1.4], [1.63, 8.61, 9.97], [4.59, 5.96, 10.04], [2.24, 6.35, 9.0], [2.93, 0.33, 6.73], [7.32, 7.87, 6.43], [2.54, 3.66, 2.44], [5.03, 0.46, 4.37], [7.42, 3.52, 3.68], [3.17, 7.47, 3.78], [7.5, 0.77, 3.77]], "Zr": [[3.9, 4.6, 1.42], [7.25, 9.29, 2.1], [5.2, 0.06, 10.05], [3.77, 9.45, 3.48], [9.07, 2.3, 4.63], [1.47, 2.22, 8.83], [6.0, 1.96, 2.95], [3.51, 6.64, 5.73], [4.18, 4.51, 8.31], [2.09, 10.34, 0.89]]}}, "density": {"method": "The volume that VASP's r²SCAN+rVV10 gave after the learned potential's quench.", "known_error": "It was 4% from the measured density (root mean square) in 45 oxide glasses and dense films.", "g_per_cm3": 7.65}, "thermal_conductivity": {"method": "Calculated by the harmonic theory of Allen and Feldman, in r²SCAN+rVV10 without spin, by our plane-wave PAW DFT code. That relaxed the cell's atoms again at its volume, to 0.003 eV/Å, and found its force constants by perturbation theory, at 500 eV and Γ. They were interpolated to 4×4×4 wavevectors, with the long-ranged forces of the Born charges. A mode's diffusivity sums its couplings to the others by the heat flux, and we gave that sum's delta function a Gaussian's standard deviation of 1.3 meV, which is four spacings of the lower half of the modes. The modes have Bose–Einstein statistics, and the structure is frozen at every temperature. Anharmonicity, the long free paths of sound waves, any electrons' heat and a film's interfaces are left out.", "known_error": "It usually reads low, and it failed its check on films. For about 55 bulk oxide glasses at room temperature, it gave a median 0.8 of the measured value, and 0.65 to 1.1 for eight in ten. About a quarter of those were measured as diffusivities, which we multiplied by our own heat capacities. For 19 oxide and nitride films the median was 0.8 too, but that range was 0.5 to 1.6, and it predicted the changes between one laboratory's films no better than assuming none. In–Zn and In–Ga–Zn oxides read 0.45 to 0.75, and no oxide of Hf or Zr could be checked. Other temperatures are nearly unchecked, and the cold values can be much lower still, as Si₃N₄'s was at 100 K.", "at_300_k_w_per_m_k": 0.902, "along_x_y_and_z_at_300_k_w_per_m_k": [0.893, 0.883, 0.932], "by_temperature_w_per_m_k": {"100 K": 0.416, "150 K": 0.594, "200 K": 0.731, "250 K": 0.831, "300 K": 0.902, "400 K": 0.992, "500 K": 1.04, "600 K": 1.07}}, "dielectric_response": {"method": "Perturbation theory in r²SCAN+rVV10 by our DFT code, on a shifted 2×2×2 mesh, with the ions' part from the harmonic modes at Γ. One soft mode can dominate that part in a cell.", "known_error": "These weren't themselves checked against measurements. In 356 oxide cells both constants were a median 2% above those of a method in VASP, whose static constant erred by about 25% against measured oxides. That one was 1.6 to 1.8 times too high for five of nine films with much La or Zr, and only 0.4 to 0.6 of the four highest measured constants, those of Nb₂O₅, SrTa₂O₆, LaLuO₃ and a bismuth borate.", "electronic_dielectric_constant": 4.41, "static_dielectric_constant": 19.4, "mean_born_charges_e": {"Al": 3.09, "Hf": 4.97, "O": -2.43, "Zr": 5.04}}, "run_times": ["r²SCAN+rVV10 relaxation, perturbation theory with a field and Allen–Feldman sums in our DFT code (96 atoms): 647 s on 16 vCPUs (AMD EPYC)."]}